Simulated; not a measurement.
{"formula": "C10H12N2OS2", "space_group": "P-1", "property": "relaxed structure and formation energy", "method": {"name": "r²SCAN+rVV10", "program": "dft", "known_error": "On molecular and organic crystals with hydrogen in our tests, none with a Hubbard U, it put 14 formation energies 0.1 eV per atom below their measured enthalpies, and made volumes 5% too small, on average. Its competing phases and elements may have used any of our builds. Put on one zero, their energies agreed within 0.13 meV per atom in nine of ten, but about one magnetic run in fifty ended in another state."}, "notes": ["The hull is built from a list of measured and predicted phases of these elements, in the same method. Most of those were relaxed by a learned potential and then loosely by DFT, which in a few left the potential's cell as it was.", "The formation energy leaves out zero-point energy, which matters with so much hydrogen, and in our tests those of compounds rich in N–H bonds lay 0.06 to 0.19 eV per atom below their measured enthalpies.", "The cohesive energy is relative to free atoms, and not to free molecules.", "An organic compound can lie far above the hull and still keep, since its bonds change only over high barriers.", "The groups are judged by their atoms' distances, and leave out bonds to metals.", "A label such as C1 counts that element's sites, in the structure's order.", "The formation energy is relative to graphite, H₂ molecules, O₂ molecules, N₂ molecules and orthorhombic S₈.", "Our list of phases has no other structure of this formula, so none was compared.", "In a crystal of molecules, the gap in r²SCAN+rVV10 was typically 35 to 45% narrower than by G₀W₀ in our tests."], "structure": {"cell": {"a": 4.543, "b": 11.183, "c": 11.675, "alpha": 66.56, "beta": 86.38, "gamma": 91.37}, "sites": [["C", "2i", 0.0237, 0.3038, 0.1055], ["C", "2i", 0.0728, 0.1535, 0.3179], ["C", "2i", 0.0899, 0.3445, 0.5712], ["C", "2i", 0.1271, 0.7795, 0.64], ["C", "2i", 0.1552, 0.1952, 0.1893], ["C", "2i", 0.1756, 0.627, 0.8533], ["C", "2i", 0.1751, 0.1298, 0.7844], ["C", "2i", 0.2474, 0.6673, 0.725], ["C", "2i", 0.3708, 0.1316, 0.14], ["C", "2i", 0.459, 0.5148, 0.2419], ["H", "2i", 0.0781, 0.3339, 0.0058], ["H", "2i", 0.1466, 0.6778, 0.4053], ["H", "2i", 0.137, 0.3855, 0.47], ["H", "2i", 0.1711, 0.0687, 0.384], ["H", "2i", 0.1703, 0.4122, 0.6097], ["H", "2i", 0.1917, 0.8109, 0.541], ["H", "2i", 0.2359, 0.9674, 0.9419], ["H", "2i", 0.2729, 0.5433, 0.9207], ["H", "2i", 0.3219, 0.4972, 0.1759], ["H", "2i", 0.3238, 0.5518, 0.2995], ["H", "2i", 0.3611, 0.4126, 0.8084], ["H", "2i", 0.4206, 0.1732, 0.0382], ["O", "2i", 0.4283, 0.6036, 0.6745], ["N", "2i", 0.3017, 0.0182, 0.8481], ["N", "2i", 0.4985, 0.0302, 0.2113], ["S", "2i", 0.0637, 0.8065, 0.143], ["S", "2i", 0.2872, 0.1974, 0.6247]], "relaxed_in": "r²SCAN+rVV10", "before_relaxation": {"source": "a measured one from the Crystallography Open Database", "space_group": "P-1", "cell": {"a": 4.583, "b": 11.66, "c": 12.021, "alpha": 65.24, "beta": 84.62, "gamma": 89.3}, "sites": [["C", "2i", 0.0276, 0.2991, 0.1068], ["C", "2i", 0.0695, 0.1516, 0.3143], ["C", "2i", 0.099, 0.3408, 0.5758], ["C", "2i", 0.128, 0.7812, 0.6453], ["C", "2i", 0.1533, 0.1923, 0.1882], ["C", "2i", 0.1695, 0.632, 0.8532], ["C", "2i", 0.1797, 0.1296, 0.7865], ["C", "2i", 0.2447, 0.6714, 0.7282], ["C", "2i", 0.3699, 0.1269, 0.1406], ["C", "2i", 0.4581, 0.5071, 0.2408], ["H", "2i", 0.0762, 0.3242, 0.0239], ["H", "2i", 0.1084, 0.6705, 0.4132], ["H", "2i", 0.1197, 0.3725, 0.4945], ["H", "2i", 0.1479, 0.0776, 0.3746], ["H", "2i", 0.1802, 0.4013, 0.6026], ["H", "2i", 0.1844, 0.8042, 0.5657], ["H", "2i", 0.2567, 0.9725, 0.9355], ["H", "2i", 0.2624, 0.5626, 0.9084], ["H", "2i", 0.3407, 0.4949, 0.1817], ["H", "2i", 0.3573, 0.5384, 0.2895], ["H", "2i", 0.388, 0.4296, 0.7998], ["H", "2i", 0.4164, 0.1587, 0.0516], ["O", "2i", 0.4278, 0.6088, 0.678], ["N", "2i", 0.3033, 0.0203, 0.8487], ["N", "2i", 0.4934, 0.0287, 0.2108], ["S", "2i", 0.0589, 0.8081, 0.142], ["S", "2i", 0.2921, 0.1963, 0.629]]}}, "values": {"formation_energy_eV_per_atom": -0.063, "energy_above_hull_meV_per_atom": 236, "cohesive_energy_eV_per_atom": 4.65, "band_gap_eV": 2.42, "gap_is_direct": false, "least_direct_gap_eV": 2.57, "density_g_per_cm3": 1.47, "volume_Å3_per_atom": 10.04, "magnetic_order": "none", "covalent_groups_of_non_metals_per_formula_unit": {"C10H12N2OS2": 1}, "dimensions_of_bonding": 0, "is_polar": false, "nearest_neighbours_Å": {"H–N": 1.03, "C–H": 1.08, "C–N": 1.29, "C–O": 1.35, "C–C": 1.38, "C–S": 1.67}, "neighbours": {"C1, C2, C4 and C6": "1 H at 1.08 Å and 2 C at 1.38 to 1.41 Å (C–C–C 119 to 122°)", "C3": "3 H at 1.09 Å and 1 S at 1.79 Å", "C5": "3 C (1 at 1.40, 1 at 1.41 and 1 at 1.44 Å)", "C7": "1 N at 1.34 Å and 2 S at 1.67 and 1.75 Å", "C8": "1 O at 1.35 Å and 2 C at 1.40 Å", "C9": "1 H at 1.10 Å, 1 N at 1.29 Å and 1 C at 1.44 Å (N–C–C 122°)", "C10": "3 H (2 at 1.09 and 1 at 1.10 Å) and 1 O at 1.43 Å", "H1, H2, H3, H4, H5, H6, H8, H9, H10, H11 and H12": "1 C at 1.08 to 1.10 Å", "H7": "1 N at 1.03 Å, facing 1 S at 2.39 Å (N–H···S 166°)", "O": "2 C at 1.35 and 1.43 Å (117° apart)", "N1": "1 H at 1.03 Å, 1 C at 1.34 Å and 1 N at 1.36 Å (C–N–N 120°)", "N2": "1 C at 1.29 Å and 1 N at 1.36 Å (C–N–N 115°)", "S1": "1 C at 1.67 Å", "S2": "2 C at 1.75 and 1.79 Å (101° apart)"}, "lowest_mixture_of_other_formulas": [{"formula": "C", "share_of_atoms": 0.352}, {"formula": "(NH4)2S", "space_group": "Fm-3m", "share_of_atoms": 0.306, "formation_energy_eV_per_atom": -0.377, "structure_is_from": "OQMD"}, {"formula": "(NH4)2S5", "space_group": "P2_1/c", "share_of_atoms": 0.139, "formation_energy_eV_per_atom": -0.3, "structure_is_from": "the Materials Project"}, {"formula": "H2O", "space_group": "R-3", "share_of_atoms": 0.111, "formation_energy_eV_per_atom": -1.067, "structure_is_from": "the Materials Project"}, {"formula": "CH4", "space_group": "I-43m", "share_of_atoms": 0.093, "formation_energy_eV_per_atom": -0.258, "structure_is_from": "the Materials Project"}], "energy_above_that_mixture_meV_per_atom": 236}, "measured": ["Measured at an unlisted temperature: a = 4.583 Å, b = 11.660 Å, c = 12.021 Å, α = 65.24°, β = 84.62° and γ = 89.30° (Fun et al., Acta Crystallographica C, 1996; COD 2004412). The relaxed volume is 6.6% smaller. In the measured cell, the relaxed fractional coordinates put every atom but H within 0.10 Å of its measured place, and every H within 0.28 Å. A measured place of H is often rough, above all where it was found with X-rays, which hardly see H and put it too near the atom that it is bonded to."], "notes_on_the_results": {"notes": ["DFT reaches this structure both by itself and after a learned potential has taken the relaxation's first steps. No distortion of lower symmetry was looked for, except any that an order of spins or orbitals brings, so the crystal may be unstable against one.", "Its volume ends 7% smaller than in the measured structure from which it began. The calculation leaves out thermal and zero-point expansion.", "The strongest bonds, judged by their lengths, form separate C₁₀H₁₂ON₂S₂ groups, and the shortest contact between those is H–H at 2.22 Å. Between atoms other than H it is C–N at 3.30 Å.", "No moments survive from a start with parallel spins.", "The band gap is indirect, from the zone-boundary point k = (0.5, 0.5, 0.5) to the zone-boundary point k = (0, 0, 0.5). The least direct gap lies at the zone-boundary point k = (0.5, −0.5, 0). Here k is in the reciprocal axes of the conventional cell."]}, "run_times": {"relaxation_and_ground_state": ["The learned potential PET-MAD, first guess at the structure, which DFT may not use (54 atoms): 41 s on 4 vCPUs (AMD EPYC).", "r²SCAN+rVV10 single point, 2 runs (54 atoms, spin-polarised): 12 s (16 k-points) and 13 s (20 k-points) on 16 vCPUs (AMD EPYC).", "r²SCAN+rVV10 relaxation, 4 runs (54 atoms): from 11 s (20 k-points, 2 steps) to 40 s (16 k-points, 16 steps) on 16 vCPUs (AMD EPYC), summing to 92 s.", "r²SCAN+rVV10 single point with band energies, 2 runs (54 atoms, 20 k-points): 16 s (bands at 51 k-points) and 42 s (bands at 108 k-points) on 16 vCPUs (AMD EPYC).", "Together these used 49 vCPU-minutes."]}}